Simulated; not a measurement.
{"formula": "CoPtIrO6", "space_group": "P-31c", "property": "orbital make-up of the electronic states", "method": {"name": "r²SCAN+U (U = 2.3 eV on Co), with Löwdin's projections of the states", "program": "our DFT code", "known_error": "In our tests on eleven compounds of Cr to Ni, VASP's U, which acts on other orbitals than our DFT code's, gave the d states 1 to 9 points more of the valence edge, in one made the lowest empty state another band's, and moved the d states' centre up by up to 0.4 eV and the anion's p down by up to 0.6 in the five where those were compared, while another choice of orbitals often changes a share by 10 to 60% of itself."}, "notes": ["Our DFT code projects the states on free atoms' orbitals, made orthogonal by Löwdin's method, and our own script averages over energy, so counts and shares are approximate.", "A shell's centre is the mean energy of the middle 80% of its filled states, over all its element's atoms, and its marks are the means around their 10% and 90% points. Its count includes its share of the bonds, so a formally empty shell has one too.", "What a shell has below the lowest energy that is counted, as in the 2s bands of N, O and F, is left out, so its count can be short.", "Energies are from the Fermi level, and states are counted down to −12 eV. A shell may have gaps between its marks, so its centre is a mean and needn't be a level. Weight in a distant band can pull a mark far out, and the centre too.", "The U lowers the filled states of the shell that it acts on and raises the empty ones, so these figures depend on its size.", "Densities of states are of both spins, and are converged to about 5%, except beside narrow peaks and in dips. Those at the Fermi level are averaged over about 0.1 eV, so beside a steep edge they take in its tail.", "The rest of the states lies in shells that aren't named, such as most elements' outer s, or in no orbital, as between the atoms. Most metals' empty p shells aren't projected on, so their neighbours' counts and shares take in part of that weight.", "These states are calculated without spin–orbit coupling, which would split Ir 5d and Pt 5d.", "The remaining notes are on the crystal's structure and ground state.", "The magnetic orders were compared without spin–orbit coupling, which is strong on Ir, and can change which is lowest.", "r²SCAN+U can choose the wrong magnetic order, or give one to a crystal that really has none."], "caution": "The crystal's structure or ground state is in some doubt; see the notes after the results.", "values": {"filled_shells": {"Co 3d": {"electrons_per_atom": 7.1, "centre_eV": -3.14, "lower_mark_eV": -5.8, "upper_mark_eV": -1.0}, "Pt 5d": {"electrons_per_atom": 7.5, "centre_eV": -4.24, "lower_mark_eV": -7.4, "upper_mark_eV": -0.7}, "Ir 5d": {"electrons_per_atom": 6.2, "centre_eV": -4.79, "lower_mark_eV": -7.6, "upper_mark_eV": -0.7}, "O 2p": {"electrons_per_atom": 4.8, "centre_eV": -4.08, "lower_mark_eV": -7.3, "upper_mark_eV": -0.9}}, "states_at_the_fermi_level_per_eV_per_atom": 0.15, "mean_states_per_eV_per_atom_in_ranges_from_the_fermi_level": {"−1.5 to 0 eV": 0.66, "−0.3 to 0 eV": 0.51, "0 to 0.3 eV": 0.15, "0 to 1.5 eV": 0.22}, "shares_at_the_fermi_level_percent": {"O 2p": 59, "Pt 5d": 18, "Ir 5d": 16, "Co 3d": 4, "the rest": 3}, "states_at_the_fermi_level_per_eV_per_atom_of_its_element": {"Co 3d": 0.059, "Pt 5d": 0.24, "Ir 5d": 0.22, "O 2p": 0.14}}, "structure": {"cell": {"a": 5.111, "c": 8.663}, "sites": [["Co", "2b", 0, 0, 0], ["Pt", "2c", "1/3", "2/3", 0.25], ["Ir", "2d", "2/3", "1/3", 0.25], ["O", "12i", 0.008, 0.3535, 0.6286]], "relaxed_in": "r²SCAN+U (U = 2.3 eV on Co)", "starting_structure": "a calculated one from the Alexandria database"}, "ground_state": {"method": "r²SCAN+U", "program": "our DFT code", "energy_above_hull_meV_per_atom": 97, "magnetic_order": "ferrimagnetic"}, "notes_on_the_results": {"notes": ["Within 1.5 eV of the Fermi level the density of states, per eV and atom and averaged over about 0.1 eV, is highest (0.91) at −1.05 eV. It stays above half of that from −2.58 to −0.12 eV, which reaches beyond those 1.5 eV. Within 1.5 eV of the Fermi level it is lowest (0.000) at the upper end of that range.", "The remaining notes are on the crystal's structure and ground state.", "The Co and Ir ions lie on a symmetry axis and, by a rough count from the net moment, may have their d level partly filled, and no run started from a Jahn–Teller distortion that alternates from ion to ion. So r²SCAN+U could have missed a gap that needs such a distortion, or an order of the orbitals or charges.", "The electrons with a U may settle in several states, and this is the lowest that a search found in this cell.", "The crystal comes out as a metal with its U, which suits insulators: a U favours moments, and an order of charges or orbitals that would open a gap can be missed.", "Spin–orbit coupling takes the ground state's density of states at the Fermi level from 0.15 to 0.21 per eV per atom."]}, "run_times": {"this_property": ["Our DFT code, r²SCAN+U single point with density of states (18 atoms, 256 k-points, 1,800-point k-mesh for the density of states, spin-polarised): 63 s on 16 vCPUs (AMD EPYC)."]}}